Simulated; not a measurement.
{"material": "amorphous Hf₀.₈Al₀.₂O₁.₉ on 3C-SiC", "family": "amorphous insulators on silicon, germanium and other cubic channels", "design": {"channel": "3C-SiC", "host": "Hf", "guest": "Al", "share": 0.2, "nitrogen": 0}, "what": "one cell of amorphous Hf₀.₈Al₀.₂O₁.₉", "formula": "Al8Hf32O76", "method": "Quenched from the melt with the learned potential PET-MAD, which also gave the vibrations, and relaxed with its cell in r²SCAN (our DFT code). The gap with vibrations is from one snapshot, so its difference from the gap at rest is noisy. A gap is at Γ. It passes over one filled level for every 20 anions, and up to as many empty ones that are spread over fewer than ten atoms. The optical permittivity is from r²SCAN in VASP.", "check_against_measurements": {"summary": "This method failed its check, against internal photoemission from one group on 12 channels and photoemission from seven groups on silicon. Between channels, a change in the insulator's conduction edge over the channel's valence edge was 0.68 eV off (root mean square), where 0.5 was allowed and predicting no change gives 0.70. A change of insulator was 0.69 eV off for electrons, against 0.64, and 0.87 for holes, against 0.92. Without silica, both were about twice as far off as predicting no change. Against internal photoemission, the conduction edges of insulators other than silica lay 0.5 eV too low on silicon, on average, and 0.5 eV too high on germanium. Barriers for holes were 0.7 eV too high on average, and Al₂O₃'s and HfO₂'s on silicon 0.9 to 2.3 eV too high. Nine of the alloy channels weren't compared, SiGe among them. The channel's gap, which the barrier for electrons subtracts, is unchecked, as are the density, the permittivity and the bonds.", "properties": {}}, "caveats": ["By our own rule, a cell is partly crystallised if its cations' strongest Bragg peak is over half a perfect crystal's. Glassy ones have 0.15 to 0.4 of it, and some lie between.", "The hybrid's gaps of these glasses can miss those of real films by about 2 eV either way. Silica's is 9.9 eV against a measured 8.9 (Afanas'ev and Stesmans, 2000)."], "quench_ps": 13.8, "partly_crystallised": false, "density_g_cm3": 7.94, "optical_permittivity_zz": 3.74, "gap_ev": {"r2scan": 4.674, "hse06": 5.77, "dielectric_dependent_pbe0": 6.694, "dielectric_dependent_pbe0_with_vibrations": 6.729}, "cations": {"Al": {"anions_around": 4.5, "median_bond_angstrom": 1.79}, "Hf": {"anions_around": 6.344, "median_bond_angstrom": 2.113}}, "largest_force_left_ev_angstrom": 0.043, "structure_from_learned_potential": {"lattice_angstrom": [[11.472, 0.0, 0.0], [0.0, 11.472, 0.0], [0.0, 0.0, 11.472]], "sites_fractional": [["O", 0.1524, 0.9113, 0.6836], ["Hf", 0.1112, 0.095, 0.6724], ["O", 0.2647, 0.0584, 0.57], ["Hf", 0.9677, 0.1857, 0.0959], ["Hf", 0.9309, 0.8458, 0.0821], ["O", 0.7151, 0.4523, 0.353], ["O", 0.8218, 0.673, 0.4331], ["Hf", 0.8098, 0.3917, 0.9242], ["Al", 0.4338, 0.386, 0.552], ["O", 0.7011, 0.074, 0.8664], ["O", 0.3121, 0.2937, 0.9945], ["O", 0.2803, 0.4137, 0.7979], ["O", 0.4842, 0.4466, 0.9424], ["O", 0.3033, 0.6379, 0.8934], ["Hf", 0.3499, 0.2351, 0.8132], ["O", 0.507, 0.8916, 0.0012], ["O", 0.9656, 0.693, 0.0056], ["Hf", 0.6789, 0.0753, 0.2516], ["O", 0.1386, 0.5411, 0.0162], ["O", 0.0862, 0.6981, 0.7918], ["O", 0.0635, 0.6642, 0.4664], ["Hf", 0.7107, 0.4474, 0.6379], ["O", 0.9464, 0.2235, 0.2617], ["Hf", 0.2509, 0.5331, 0.6683], ["O", 0.3454, 0.0602, 0.0923], ["O", 0.7999, 0.3227, 0.7361], ["Hf", 0.9885, 0.3399, 0.6089], ["Al", 0.713, 0.149, 0.0039], ["O", 0.8578, 0.4561, 0.5406], ["Hf", 0.5616, 0.3691, 0.3322], ["O", 0.8062, 0.1031, 0.1242], ["Al", 0.5441, 0.3761, 0.0689], ["Hf", 0.4162, 0.1219, 0.4896], ["O", 0.013, 0.991, 0.0293], ["O", 0.4706, 0.2932, 0.1811], ["Hf", 0.9731, 0.5276, 0.093], ["O", 0.8758, 0.2245, 0.5146], ["O", 0.5942, 0.3716, 0.5437], ["O", 0.0724, 0.4913, 0.6704], ["O", 0.456, 0.7665, 0.5349], ["Hf", 0.9479, 0.559, 0.3997], ["O", 0.5057, 0.6674, 0.7811], ["Hf", 0.4184, 0.7793, 0.8941], ["O", 0.0279, 0.6189, 0.2451], ["Hf", 0.8653, 0.0379, 0.5248], ["O", 0.4641, 0.5039, 0.3884], ["Hf", 0.7898, 0.8157, 0.3382], ["Hf", 0.2986, 0.4718, 0.9722], ["O", 0.8878, 0.4652, 0.2493], ["O", 0.2215, 0.3623, 0.2432], ["O", 0.1752, 0.9395, 0.253], ["O", 0.1415, 0.1493, 0.1154], ["Hf", 0.7644, 0.7561, 0.6036], ["Hf", 0.196, 0.3283, 0.4102], ["O", 0.5342, 0.0545, 0.364], ["O", 0.6855, 0.492, 0.8182], ["O", 0.7653, 0.852, 0.0407], ["O", 0.9654, 0.3557, 0.0513], ["O", 0.1313, 0.2465, 0.5614], ["Hf", 0.0635, 0.7777, 0.6101], ["O", 0.1538, 0.8508, 0.4657], ["O", 0.6687, 0.838, 0.4709], ["O", 0.0036, 0.2291, 0.7417], ["O", 0.426, 0.2876, 0.4258], ["O", 0.9426, 0.8411, 0.2563], ["O", 0.3609, 0.5333, 0.1183], ["O", 0.2626, 0.1631, 0.3496], ["O", 0.1219, 0.7986, 0.1113], ["O", 0.0311, 0.3951, 0.4256], ["Hf", 0.5156, 0.8711, 0.3895], ["Hf", 0.1206, 0.7613, 0.3042], ["Hf", 0.4055, 0.604, 0.2631], ["O", 0.5901, 0.4771, 0.1781], ["O", 0.468, 0.1093, 0.8686], ["O", 0.4923, 0.7553, 0.252], ["O", 0.2653, 0.6789, 0.3128], ["O", 0.7318, 0.6846, 0.2168], ["O", 0.6547, 0.6151, 0.6051], ["Al", 0.5659, 0.564, 0.8808], ["Hf", 0.3223, 0.8767, 0.607], ["Hf", 0.1475, 0.7096, 0.9557], ["Hf", 0.1802, 0.0159, 0.4075], ["O", 0.649, 0.8966, 0.2492], ["O", 0.906, 0.6762, 0.672], ["O", 0.6932, 0.236, 0.3209], ["O", 0.6651, 0.3015, 0.0072], ["O", 0.9334, 0.4972, 0.8708], ["O", 0.6785, 0.8491, 0.7205], ["O", 0.4205, 0.8843, 0.7567], ["O", 0.2718, 0.4356, 0.5231], ["O", 0.4972, 0.0174, 0.5981], ["O", 0.8557, 0.2089, 0.9382], ["O", 0.801, 0.0068, 0.3657], ["Hf", 0.2982, 0.2312, 0.1615], ["Al", 0.5059, 0.6524, 0.6273], ["Al", 0.7373, 0.5253, 0.2096], ["Hf", 0.8474, 0.316, 0.3628], ["O", 0.9017, 0.8601, 0.5368], ["O", 0.5926, 0.0921, 0.0912], ["O", 0.7272, 0.0778, 0.6419], ["O", 0.4299, 0.5196, 0.6351], ["O", 0.9427, 0.0274, 0.6986], ["O", 0.2196, 0.1348, 0.8018], ["O", 0.7922, 0.5126, 0.0582], ["Hf", 0.5944, 0.9964, 0.7405], ["Al", 0.4735, 0.0428, 0.0101], ["O", 0.3574, 0.9416, 0.4291], ["O", 0.2614, 0.856, 0.9544], ["Al", 0.9865, 0.5845, 0.7641], ["Hf", 0.1868, 0.9712, 0.0807], ["Hf", 0.6236, 0.7842, 0.1055], ["Hf", 0.8379, 0.1495, 0.769], ["O", 0.5524, 0.6723, 0.9917], ["O", 0.0367, 0.0557, 0.4903], ["O", 0.2468, 0.7071, 0.6311], ["O", 0.4057, 0.2544, 0.6455]]}, "structure_after_r2scan": {"lattice_angstrom": [[11.641, 0.267, 0.016], [0.267, 11.565, 0.084], [0.016, 0.084, 11.104]], "sites_fractional": [["O", 0.1453, 0.9046, 0.6894], ["Hf", 0.1128, 0.0877, 0.6792], ["O", 0.2642, 0.0497, 0.5754], ["Hf", 0.9684, 0.1855, 0.0981], ["Hf", 0.933, 0.8539, 0.0725], ["O", 0.7067, 0.4513, 0.3588], ["O", 0.8285, 0.6738, 0.4353], ["Hf", 0.8101, 0.3929, 0.9266], ["Al", 0.428, 0.387, 0.5563], ["O", 0.7061, 0.0846, 0.865], ["O", 0.3205, 0.2912, 0.9954], ["O", 0.2773, 0.4083, 0.8], ["O", 0.4842, 0.4488, 0.9415], ["O", 0.3065, 0.6333, 0.8896], ["Hf", 0.3415, 0.2287, 0.8159], ["O", 0.5108, 0.8929, 0.9907], ["O", 0.9693, 0.6997, 0.996], ["Hf", 0.6759, 0.0787, 0.2551], ["O", 0.139, 0.54, 0.0151], ["O", 0.0957, 0.6802, 0.7831], ["O", 0.0653, 0.6685, 0.4646], ["Hf", 0.7089, 0.4478, 0.6313], ["O", 0.9428, 0.2239, 0.2669], ["Hf", 0.2447, 0.5366, 0.6749], ["O", 0.3474, 0.0551, 0.0897], ["O", 0.8094, 0.3313, 0.7359], ["Hf", 0.9932, 0.3372, 0.6119], ["Al", 0.7158, 0.1536, 0.0063], ["O", 0.8578, 0.451, 0.5329], ["Hf", 0.5584, 0.3673, 0.3369], ["O", 0.8068, 0.1035, 0.1288], ["Al", 0.5445, 0.3782, 0.0715], ["Hf", 0.4111, 0.1219, 0.4931], ["O", 0.0143, 0.9998, 0.0248], ["O", 0.4724, 0.2944, 0.1835], ["Hf", 0.9692, 0.5292, 0.0865], ["O", 0.879, 0.2238, 0.5225], ["O", 0.5881, 0.3684, 0.5509], ["O", 0.0689, 0.4848, 0.6716], ["O", 0.4556, 0.7621, 0.5258], ["Hf", 0.9567, 0.5589, 0.3994], ["O", 0.5071, 0.6687, 0.7772], ["Hf", 0.4171, 0.7799, 0.891], ["O", 0.0309, 0.6172, 0.2402], ["Hf", 0.8709, 0.0372, 0.5232], ["O", 0.4602, 0.505, 0.3957], ["Hf", 0.7885, 0.8145, 0.3346], ["Hf", 0.3011, 0.4703, 0.976], ["O", 0.8834, 0.4714, 0.2552], ["O", 0.2202, 0.3577, 0.2388], ["O", 0.1721, 0.9405, 0.2479], ["O", 0.1444, 0.1516, 0.1136], ["Hf", 0.7614, 0.7536, 0.6076], ["Hf", 0.2022, 0.3283, 0.4137], ["O", 0.5272, 0.06, 0.3582], ["O", 0.6844, 0.4921, 0.8167], ["O", 0.7681, 0.8512, 0.0403], ["O", 0.9622, 0.3557, 0.055], ["O", 0.1364, 0.2409, 0.5639], ["Hf", 0.0588, 0.779, 0.6102], ["O", 0.1538, 0.8525, 0.4643], ["O", 0.6682, 0.8361, 0.4708], ["O", 0.0068, 0.2239, 0.7482], ["O", 0.4193, 0.29, 0.4259], ["O", 0.9396, 0.8397, 0.2513], ["O", 0.3602, 0.5337, 0.1244], ["O", 0.2672, 0.1608, 0.3516], ["O", 0.1174, 0.8028, 0.1058], ["O", 0.0387, 0.3957, 0.4272], ["Hf", 0.5166, 0.8765, 0.3866], ["Hf", 0.1189, 0.7617, 0.3004], ["Hf", 0.4134, 0.6111, 0.2633], ["O", 0.5863, 0.4798, 0.1812], ["O", 0.4712, 0.1064, 0.8609], ["O", 0.4935, 0.762, 0.2471], ["O", 0.2678, 0.6856, 0.3037], ["O", 0.7265, 0.6843, 0.2205], ["O", 0.6535, 0.6152, 0.5999], ["Al", 0.5641, 0.5641, 0.8818], ["Hf", 0.3136, 0.8642, 0.599], ["Hf", 0.1505, 0.7063, 0.954], ["Hf", 0.1822, 0.0165, 0.4041], ["O", 0.6466, 0.9012, 0.2452], ["O", 0.9047, 0.676, 0.6781], ["O", 0.6941, 0.2362, 0.3294], ["O", 0.67, 0.3065, 0.0132], ["O", 0.9334, 0.5008, 0.8823], ["O", 0.6811, 0.8528, 0.7276], ["O", 0.4057, 0.8793, 0.7486], ["O", 0.2685, 0.4377, 0.528], ["O", 0.5096, 0.0189, 0.5918], ["O", 0.8567, 0.211, 0.9401], ["O", 0.7976, 0.0018, 0.3665], ["Hf", 0.3017, 0.2243, 0.1645], ["Al", 0.5021, 0.6456, 0.6207], ["Al", 0.7319, 0.5276, 0.2142], ["Hf", 0.8423, 0.3204, 0.3692], ["O", 0.8991, 0.8595, 0.5422], ["O", 0.5933, 0.0954, 0.087], ["O", 0.7315, 0.0826, 0.638], ["O", 0.4244, 0.5191, 0.6419], ["O", 0.9441, 0.0279, 0.7028], ["O", 0.2187, 0.1257, 0.8141], ["O", 0.7876, 0.5167, 0.0593], ["Hf", 0.6048, 0.0061, 0.7379], ["Al", 0.4774, 0.0422, 0.008], ["O", 0.3562, 0.942, 0.4236], ["O", 0.2615, 0.85, 0.9538], ["Al", 0.9866, 0.5803, 0.7678], ["Hf", 0.1871, 0.9744, 0.0724], ["Hf", 0.6253, 0.787, 0.1007], ["Hf", 0.8402, 0.1553, 0.7657], ["O", 0.5521, 0.671, 0.9958], ["O", 0.0389, 0.055, 0.4899], ["O", 0.2476, 0.7044, 0.6229], ["O", 0.3999, 0.2504, 0.6453]]}, "run_times": ["r²SCAN and HSE06 on the channel's crystal in our DFT code (8 atoms): 9 s on 16 vCPUs (AMD EPYC).", "melt, quench and vibrations of the glass with PET-MAD, 6 runs (116 atoms): 1,861 to 2,797 s each on 4 vCPUs (AMD EPYC).", "r²SCAN relaxation of the glass in our DFT code, 6 runs (116 atoms): 190 to 754 s each on 16 vCPUs (AMD EPYC, Intel Xeon).", "levels of the glass in our DFT code, once with HSE06 and twice with dielectric-dependent PBE0, 6 runs (116 atoms): 586 to 992 s each on 16 vCPUs (AMD EPYC, Intel Xeon).", "melt and quench of the insulator on the channel with PET-MAD, 10 runs (237 atoms): 567 to 1,120 s each on 16 vCPUs (AMD EPYC, Intel Xeon).", "r²SCAN relaxation of the stack in our DFT code, 10 runs (237 atoms): 98 to 261 s each on 16 vCPUs (AMD EPYC, Intel Xeon)."]}